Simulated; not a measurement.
{"formula": "PrBe13", "space_group": "Fm-3c", "property": "Bader charges", "method": {"name": "r²SCAN, with Bader's analysis of the density", "program": "our DFT code", "known_error": "In our tests on ten compounds of lanthanides with 4f in the core, our DFT code's charge on the lanthanide was 0.03 to 0.08 e higher than VASP's, and no other element's differed by more."}, "notes": ["Sites are numbered by element in the order of the structure's list, and are given only where an element's atoms differ by 0.05 e or more.", "A Bader charge is not an oxidation state: in a salt it's usually smaller, and in an alloy it also counts how the atoms share the space.", "Our own script averages the atoms' charges, and gives any maximum of the density on a bond between two like atoms of a non-metal or metalloid to those atoms.", "Electrons between the atoms, as in an electride, count as an atom's unless the density has a maximum there.", "The remaining notes are on the crystal's structure and ground state.", "Pr is calculated as trivalent, with its 4f electrons held in the core, so their moment and levels are left out. Its PAW file is pslibrary's, regenerated with an added f projector that was set by agreement with VASP."], "structure": {"cell": {"a": 10.345}, "sites": [["Pr", "8a", 0.25, 0.25, 0.25], ["Be", "8b", 0, 0, 0], ["Be", "96i", 0, 0.1122, 0.1754]], "relaxed_in": "r²SCAN", "starting_structure": "a calculated one from the Materials Project"}, "values": {"mean_charges_e": {"Pr": 1.37, "Be": -0.11}, "charges_of_unlike_sites_e": {"Be1": -8.05, "Be2": 0.56}, "mean_basin_volumes_Å3": {"Pr": 18.9, "Be": 9.2}}, "ground_state": {"method": "r²SCAN", "program": "our DFT code", "energy_above_hull_meV_per_atom": 0, "magnetic_order_without_4f_moments": "none"}, "run_times": {"this_property": ["Our DFT code, r²SCAN single point with Bader charges (28 atoms, 7×7×7 k-mesh): 7.0 min on 4 vCPUs (AMD EPYC)."]}}